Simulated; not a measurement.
{"formula": "SrRh(BO3)2", "space_group": "R-3", "property": "magnetic ground state among collinear orders", "method": {"name": "r²SCAN", "program": "dft", "known_error": "On oxides and halides that come out as metals without a U in our tests, it told rightly whether a magnet has a net moment or is an antiferromagnet in 25 of 44, and gave moments to 32 of 38 that have no magnetic order. Its competing phases and elements may have used any of our builds. Put on one zero, their energies agreed within 0.13 meV per atom in nine of ten, but about one magnetic run in fifty ended in another state."}, "notes": ["The moments are spins alone, and a site's is that within a sphere whose radius is about 0.4 of its atom's shortest bond. That holds only a third to three quarters of a 4d or 5d ion's spin.", "Without a U, r²SCAN can turn an insulating oxide or halide with moments into a metal.", "r²SCAN can give a metal moments that are too large, or that the real one lacks, and can choose the wrong order."], "caution": "Some of these results are doubtful; see the notes after them.", "structure": {"cell": {"a": 4.868, "c": 16.628}, "sites": [["Sr", "3a", 0, 0, 0], ["Rh", "3b", 0, 0, 0.5], ["B", "6c", 0, 0, 0.2306], ["O", "18f", 0.0326, 0.4074, 0.902]], "relaxed_in": "r²SCAN", "starting_structure": "a calculated one from the Alexandria database"}, "values": {"magnetic_order": "ferromagnetic", "kind_of_order_is_decided_in_this_method": false, "net_moment_μB_per_formula_unit": 1.0, "magnetisation_T": 0.1, "site_moments_μB": {"Rh": 0.51, "O": 0.04}, "spin_polarisation_at_fermi_level_percent": -100, "whole_band_gap_of_the_insulating_spin_eV": 2.69, "list_of_orders": [{"order": "parallel spins", "energy_meV_per_magnetic_atom": 0}, {"order": "spins opposed in 2/3 of the Rh–Rh pairs at 4.87 Å and 1/3 at 6.21 Å", "energy_meV_per_magnetic_atom": 2.4}, {"order": "spins opposed in 2/3 of the Rh–Rh pairs at 4.87 Å and 2/3 at 6.21 Å", "energy_meV_per_magnetic_atom": 3.8}, {"order": "spins opposed in none of the Rh–Rh pairs at 4.87 Å and all at 6.21 Å", "energy_meV_per_magnetic_atom": 3.9}]}, "ground_state": {"method": "r²SCAN", "program": "dft", "energy_above_hull_meV_per_atom": 88}, "notes_on_the_results": {"notes": ["By their coarse meshes of k-points, the list's energies can be several meV off.", "The polarisation is averaged over about 0.1 eV, and is negative since it favours the minority spin.", "The magnetic order is undecided, since the lowest states are too close to rank with confidence. One of them has opposed spins and no net moment, and the values are for another.", "This is the lowest state found from seven collinear starts. The list's distances and energies, per Rh, are from rougher runs with fewer k-points, on the structure relaxed from parallel spins. The list leaves out the state without moments, which lies at +92.", "The Rh ions lie on a symmetry axis and, by a rough count from the net moment, may have their d level partly filled. Uniform strains that split it led to no clearly lower state, but no run started from a Jahn–Teller distortion that alternates from ion to ion. So r²SCAN could have missed a gap that needs such a distortion, or an order of the orbitals or charges.", "It is a half-metal, with its gap in the majority spin.", "The ground state leaves out spin–orbit coupling, which is strong on Rh, and can change or remove the moments, and with them the order and any gap."]}}